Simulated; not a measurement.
{"formula": "Sn2P2O7", "space_group": "P-1", "property": "Seebeck coefficient against doping and temperature", "of": {"carriers": "electrons"}, "method": {"name": "Boltzmann equation at a constant relaxation time, on r²SCAN's bands with spin–orbit coupling", "program": "The DFT code and BoltzTraP2 26.3.1", "known_error": "In our only tests with gaps over 1 eV in r²SCAN, on three oxides and TiCoSb, whose gaps reach 2.2 eV, it fell short of all 14 measured coefficients, typically by a third. Our checks add no k-points between the lines that a note describes, so a value can occasionally be off by several times what they show, above all where many bands cross near an edge, as in a supercell."}, "notes": ["Each mass is that of one parabolic band with as many electrons and the same conductivity or Seebeck coefficient. The Seebeck mass is null where no such band was found.", "The values without an axis are for grains of all orientations side by side. In so low a symmetry the axes are the conductivity's principal ones, which are found anew at each doping and temperature.", "While one sign of carrier conducts, the coefficient depends on how the relaxation time changes with energy, and not on its length. The second set of values has scattering in proportion to the density of states, which in doped crystals missed measurements by more, nearly always falling short, and sometimes had the wrong sign.", "The highest power factor is sought among the dopings of 10¹⁷ to 10²¹ per cm³ that give the coefficient the carriers' own sign, and leave the Fermi level within 0.5 eV of the gap.", "Doping only moves the Fermi level in the static crystal's bands, which is crude at 10²¹ per cm³. Phonon drag and polarons are left out, and whether the crystal can be so doped or so heated isn't calculated.", "The remaining notes are on the crystal's structure and ground state.", "The gap in r²SCAN is typically 20 to 30% too narrow, by our tests."], "values": {"net_doping_per_cm3": [1e+18, 1e+19, 1e+20, 1e+21], "seebeck_coefficient_microvolt_per_K": {"300 K": [-479, -284, -116, 5], "600 K": [-568, -371, -182, -25], "900 K": [-614, -416, -221, -55]}, "seebeck_coefficient_with_scattering_by_density_of_states_microvolt_per_K": {"300 K": [-430, -237, -77, 33], "600 K": [-515, -318, -133, 28], "900 K": [-561, -363, -170, 7]}, "seebeck_coefficient_by_axis_microvolt_per_K": {"best conducting": {"300 K": [-479, -285, -118, 10], "600 K": [-569, -372, -182, -21], "900 K": [-614, -416, -221, -56]}, "second": {"300 K": [-481, -285, -115, -13], "600 K": [-571, -374, -186, -34], "900 K": [-620, -422, -228, -54]}, "third": {"300 K": [-477, -282, -111, 32], "600 K": [-560, -363, -173, -14], "900 K": [-605, -407, -212, -54]}}, "conductivity_over_relaxation_time_1e18_per_ohm_m_s": {"300 K": [0.032, 0.32, 3.0, 15], "600 K": [0.029, 0.29, 2.8, 15], "900 K": [0.025, 0.25, 2.3, 13]}, "conductivity_over_relaxation_time_by_axis_1e18_per_ohm_m_s": {"best conducting": {"300 K": [0.046, 0.46, 4.4, 22], "600 K": [0.043, 0.42, 4.1, 21], "900 K": [0.036, 0.36, 3.4, 19]}, "second": {"300 K": [0.028, 0.28, 2.7, 18], "600 K": [0.026, 0.26, 2.5, 16], "900 K": [0.022, 0.22, 2.1, 14]}, "third": {"300 K": [0.021, 0.21, 2.0, 6.9], "600 K": [0.019, 0.19, 1.7, 7.2], "900 K": [0.015, 0.15, 1.4, 7.1]}}, "fermi_level_above_the_conduction_band_bottom_eV": {"300 K": [-0.08, -0.02, 0.08, 0.32], "600 K": [-0.22, -0.09, 0.05, 0.31], "900 K": [-0.38, -0.2, 0.0, 0.28]}, "conductivity_mass_in_electron_masses": {"300 K": [0.89, 0.89, 0.93, 1.8], "600 K": [0.97, 0.98, 1.0, 1.9], "900 K": [1.1, 1.1, 1.2, 2.1]}, "seebeck_mass_in_electron_masses": {"300 K": [0.89, 0.9, 0.93, null], "600 K": [0.89, 0.89, 0.88, 0.41], "900 K": [0.85, 0.85, 0.83, 0.62]}, "highest_power_factor_over_relaxation_time_1e10_W_per_m_K2_s": {"300 K": 4.1, "600 K": 9.2, "900 K": 12}, "doping_at_that_power_factor_per_cm3": {"300 K": 8e+19, "600 K": 1e+20, "900 K": 2e+20}, "seebeck_coefficient_at_that_power_factor_microvolt_per_K": {"300 K": -130, "600 K": -161, "900 K": -178}, "gap_of_these_bands_eV": 3.76}, "structure": {"cell": {"a": 5.32, "b": 11.554, "c": 11.699, "alpha": 99.82, "beta": 98.19, "gamma": 97.97}, "sites": [["Sn", "2i", 0.1549, 0.341, 0.4662], ["Sn", "2i", 0.2294, 0.8631, 0.9698], ["Sn", "2i", 0.2854, 0.0053, 0.6444], ["Sn", "2i", 0.3113, 0.5584, 0.1297], ["P", "2i", 0.1824, 0.2161, 0.8473], ["P", "2i", 0.1961, 0.7642, 0.3496], ["P", "2i", 0.2974, 0.62, 0.7626], ["P", "2i", 0.303, 0.1727, 0.2395], ["O", "2i", 0.0345, 0.7678, 0.0833], ["O", "2i", 0.0937, 0.2531, 0.7226], ["O", "2i", 0.1344, 0.5979, 0.6403], ["O", "2i", 0.1349, 0.1791, 0.3353], ["O", "2i", 0.1514, 0.1249, 0.1167], ["O", "2i", 0.1534, 0.7593, 0.4752], ["O", "2i", 0.1817, 0.6939, 0.8545], ["O", "2i", 0.2295, 0.0882, 0.8171], ["O", "2i", 0.3335, 0.8847, 0.3389], ["O", "2i", 0.3196, 0.6602, 0.2996], ["O", "2i", 0.3533, 0.5035, 0.7947], ["O", "2i", 0.429, 0.3009, 0.9056], ["O", "2i", 0.4217, 0.3105, 0.2458], ["O", "2i", 0.4695, 0.8913, 0.7382]], "relaxed_in": "r²SCAN", "starting_structure": "a measured one from the Crystallography Open Database"}, "ground_state": {"method": "r²SCAN", "program": "dft", "energy_above_hull_meV_per_atom": 0, "magnetic_order": "none"}, "notes_on_the_results": {"notes": ["The bands have a gap of 3.76 eV, against a gap of 3.78 eV without spin–orbit coupling.", "Within 0.3 eV of their bottom, the conduction bands have minima at the zone-boundary point k = (−0.5, 0.5, 0.5) (one valley). Here k is in the reciprocal axes of the conventional cell. Valleys with a barrier of under 15 meV between them count as one. Where two bands cross, the interpolation can make the crossing look like a valley.", "The sums count the calculated bands' states within 1.2 eV of the band edges, with BoltzTraP2's limit on the Fermi function's argument (fd._FD_XMAX) set to 60. For the second set, our script finds the mean squared velocity at each energy in bins of 0.005 meV, on up to eight randomly shifted k-meshes.", "BoltzTraP2 interpolated the bands from 321 k-points that symmetry leaves distinct, and misses further points near the edges by about 1 meV. The crystal's lattice planes lie up to 11.4 Å apart, so each k-point near a band edge was put on a line of 12 across the zone, at right angles to those planes. As a check, the sums were repeated with lines of half as many, and with a Fourier series that is smoother from one line to the next, each time with other random shifts. That changes the given tables of Seebeck coefficients and conductivities by 3% or less, with a coefficient's size taken as at least 86 μV/K and at most 500."]}, "run_times": {"this_property": ["r²SCAN+SOC single point with band energies, 3 runs (44 atoms, 16 k-points): from 2.1 min (bands at 32 k-points) to 3.0 min (bands at 64 k-points) on 16 vCPUs (Intel Xeon), summing to 7.5 min.", "r²SCAN+SOC single point with band energies, 2 runs (44 atoms, 16 k-points): 5.5 min (bands at 104 k-points) and 6.4 min (bands at 103 k-points) on 16 vCPUs (Intel Xeon).", "BoltzTraP2, band interpolation and Boltzmann transport, 3 runs (44 atoms, 14 bands): from 15 s (321 irreducible k-points) to 16 s (162 irreducible k-points) on 4 vCPUs (Intel Xeon), summing to 46 s.", "BoltzTraP2, band interpolation and search for valleys (44 atoms, 14 bands, 120 irreducible k-points): 2 s on 4 vCPUs (AMD EPYC).", "Together these used 5.2 vCPU-hours."]}}